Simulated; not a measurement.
{"formula": "La5Pt2Si2", "space_group": "Cmce", "property": "electric field gradients and quadrupole couplings", "method": {"name": "r²SCAN", "program": "dft", "known_error": "These runs use the DFT code's usual PAW data, as the ground state did."}, "notes": ["The gradients are for atoms at rest. Vzz is the tensor's principal value of largest size. A coupling is the size of eQVzz/h, for the isotope's tabulated quadrupole moment Q (Stone, IAEA, INDC(NDS)-0833, 2021). A site's number counts its element's sites in the structure's order.", "Spin–orbit coupling is left out, which can move the gradients at and beside Pt. In our tests it moved some heavy elements' by next to nothing, and Bi's in Bi₂Se₃ by over half.", "We haven't compared a gradient at Pt with measurement, so the known error doesn't cover it.", "The gradients are those of the magnetic state, whose order, uneven filling of the orbitals or slight distortion can give a site a gradient or an asymmetry that the structure's symmetry forbids. Where it makes a site's atoms differ, the largest is given. An NQR line leaves out the hyperfine field of that order, which would split it."], "caution": "Some of these results are doubtful; see the notes after them.", "values": {"sites": {"La1": {"Vzz_1e21_V_per_m2": 8.41, "asymmetry": 0.26, "isotope": "139La", "quadrupole_coupling_size_MHz": 41.9, "highest_NQR_line_MHz": 8.91}, "La2": {"Vzz_1e21_V_per_m2": -5.47, "asymmetry": 0.46, "isotope": "139La", "quadrupole_coupling_size_MHz": 27.2, "highest_NQR_line_MHz": 5.71}, "Pt": {"Vzz_1e21_V_per_m2": -4.63, "asymmetry": 0.51, "Vzz_axis": "at 46° to its shortest bond (to La)"}, "Si": {"Vzz_1e21_V_per_m2": 3.29, "asymmetry": 0.29}}}, "structure": {"cell": {"a": 15.563, "b": 7.909, "c": 7.979}, "sites": [["La", "4a", 0, 0, 0], ["La", "16g", 0.1426, 0.1749, 0.3344], ["Pt", "8d", 0.1964, 0, 0], ["Si", "8f", 0, 0.111, 0.6106]], "relaxed_in": "r²SCAN", "starting_structure": "a calculated one from the Alexandria database"}, "ground_state": {"method": "r²SCAN", "program": "dft", "energy_above_hull_meV_per_atom": 48, "magnetic_order": "ferromagnetic"}, "notes_on_the_results": {"notes": ["By Löwdin's projections in the DFT code, Pt's d orbitals hold 9.01 electrons, and dxy + dx²−y² − (dxz + dyz)/2 − dz² is −0.02, with z along the axis of Vzz. These counts move charge from anions to cations, so they compare only between sites with like neighbours, and to about 0.03 electron. A positive imbalance makes Vzz more positive, but uneven p orbitals, which aren't counted, often outweigh it.", "The gradient at Pt is what is left of large parts that cancel.", "At La1, La2 and Si, a coarser mesh of k-points may change the gradient by up to a quarter, or by 0.04 × 10²¹ V/m² where it is small.", "The remaining notes are on the crystal's structure and ground state.", "DFT often gives a metal weak moments that the real one lacks, so this one's may not be real."]}, "run_times": {"this_property": ["r²SCAN single point with electric field gradients (18 atoms, 384 k-points, spin-polarised): 2.6 min on 16 vCPUs (Intel Xeon).", "r²SCAN single point with electric field gradients on a coarser k-mesh as a check (18 atoms, 200 k-points, spin-polarised): 5.2 min on 16 vCPUs (Intel Xeon).", "r²SCAN single point (18 atoms, 200 k-points, spin-polarised): 1.8 min on 16 vCPUs (AMD EPYC).", "Together these used 2.6 vCPU-hours."]}}